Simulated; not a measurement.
{"formula": "CuAuSeS3", "space_group": "P2_1/m", "property": "infrared spectrum", "method": {"name": "r²SCAN, from the harmonic vibrations at Γ and the Born charges", "program": "dft", "known_error": "In our tests of r²SCAN on 200 measured infrared and Raman lines of 41 crystals, half of the frequencies were within 1.6% and nine in ten within 7%, soft ones worst, but no intensity was compared with a measurement."}, "notes": ["By symmetry, the optical modes are 9Ag + 6Bg, seen in Raman spectra alone; and 8Au + 10Bu, seen in infrared spectra alone.", "Only a few kinds of bond are examined in naming a mode's motion, so it may also stretch others.", "The lines are at their harmonic, transverse frequencies. Stability away from Γ wasn't calculated. Intensities are areas, averaged over directions and for a mole of the formula as it's written. A relative one has the largest as 100, and is null where symmetry forbids the line. Brackets give the direction of the field that is absorbed. Only the main shares of the kinetic energy are given.", "The values leave out spin–orbit coupling.", "The remaining notes are on the crystal's structure and ground state.", "r²SCAN puts Cu's and Ag's filled d levels too high, so such a compound's gap is typically 0.6 to 1.1 eV too narrow, and can close."], "values": {"infrared_active_lines": 18, "strongest_line_cm-1": 334, "its_intensity_km_per_mol": 54.7, "total_intensity_km_per_mol": 218, "highest_polar_longitudinal_frequency_cm-1": 443, "lines": [{"frequency_cm-1": 70, "symmetry": "Ag", "relative_intensity": null, "raman_active": true, "kinetic_energy": "Se 45%, S 31%, Cu 24%"}, {"frequency_cm-1": 74, "symmetry": "Au (∥ b)", "relative_intensity": 0, "raman_active": false, "kinetic_energy": "Au 87%"}, {"frequency_cm-1": 83, "symmetry": "Bu (⊥ b)", "relative_intensity": 6, "raman_active": false, "kinetic_energy": "Cu 50%, Au 28%"}, {"frequency_cm-1": 84, "symmetry": "Ag", "relative_intensity": null, "raman_active": true, "kinetic_energy": "Cu 81%, S 16%"}, {"frequency_cm-1": 85, "symmetry": "Au (∥ b)", "relative_intensity": 0, "raman_active": false, "kinetic_energy": "Au 84%, S 16%"}, {"frequency_cm-1": 90, "symmetry": "Bg", "relative_intensity": null, "raman_active": true, "kinetic_energy": "Cu 63%, S 36%"}, {"frequency_cm-1": 97, "symmetry": "Au (∥ b)", "relative_intensity": 27, "raman_active": false, "kinetic_energy": "Cu 56%, Au 23%"}, {"frequency_cm-1": 99, "symmetry": "Bu (⊥ b)", "relative_intensity": 5, "raman_active": false, "kinetic_energy": "Au 77%, Se 18%"}, {"frequency_cm-1": 119, "symmetry": "Bu (⊥ b)", "relative_intensity": 1, "raman_active": false, "kinetic_energy": "Cu 53%, Au 32%"}, {"frequency_cm-1": 129, "symmetry": "Ag", "relative_intensity": null, "raman_active": true, "kinetic_energy": "Cu 53%, S 44%"}, {"frequency_cm-1": 129, "symmetry": "Bg", "relative_intensity": null, "raman_active": true, "kinetic_energy": "S 82%, Cu 18%"}, {"frequency_cm-1": 140, "symmetry": "Bu (⊥ b)", "relative_intensity": 1, "raman_active": false, "kinetic_energy": "S 73%, Cu 17%"}, {"frequency_cm-1": 149, "symmetry": "Ag", "relative_intensity": null, "raman_active": true, "kinetic_energy": "Se 59%, S 23%, Cu 18%"}, {"frequency_cm-1": 150, "symmetry": "Au (∥ b)", "relative_intensity": 75, "raman_active": false, "kinetic_energy": "S 76%"}, {"frequency_cm-1": 165, "symmetry": "Bu (⊥ b)", "relative_intensity": 2, "raman_active": false, "kinetic_energy": "Se 51%, Cu 32%"}, {"frequency_cm-1": 179, "symmetry": "Bg", "relative_intensity": null, "raman_active": true, "kinetic_energy": "Se 89%"}, {"frequency_cm-1": 198, "symmetry": "Ag", "relative_intensity": null, "raman_active": true, "kinetic_energy": "Se 87%"}, {"frequency_cm-1": 209, "symmetry": "Au (∥ b)", "relative_intensity": 80, "raman_active": false, "kinetic_energy": "S 42%, Au 25%, Se 22%"}, {"frequency_cm-1": 215, "symmetry": "Bg", "relative_intensity": null, "raman_active": true, "kinetic_energy": "S 78%"}, {"frequency_cm-1": 230, "symmetry": "Au (∥ b)", "relative_intensity": 4, "raman_active": false, "kinetic_energy": "S 43%, Se 33%, Au 20%"}, {"frequency_cm-1": 236, "symmetry": "Bu (⊥ b)", "relative_intensity": 16, "raman_active": false, "kinetic_energy": "Se 63%, Au 29%"}, {"frequency_cm-1": 253, "symmetry": "Bu (⊥ b)", "relative_intensity": 18, "raman_active": false, "kinetic_energy": "S 78%"}, {"frequency_cm-1": 258, "symmetry": "Ag", "relative_intensity": null, "raman_active": true, "kinetic_energy": "S 92%"}, {"frequency_cm-1": 275, "symmetry": "Ag", "relative_intensity": null, "raman_active": true, "kinetic_energy": "S 94%"}, {"frequency_cm-1": 287, "symmetry": "Bu (⊥ b)", "relative_intensity": 25, "raman_active": false, "kinetic_energy": "S 89%"}, {"frequency_cm-1": 296, "symmetry": "Bg", "relative_intensity": null, "raman_active": true, "kinetic_energy": "S 98%"}, {"frequency_cm-1": 313, "symmetry": "Au (∥ b)", "relative_intensity": 0, "raman_active": false, "kinetic_energy": "S 86%"}, {"frequency_cm-1": 316, "symmetry": "Ag", "relative_intensity": null, "raman_active": true, "kinetic_energy": "S 99%"}, {"frequency_cm-1": 334, "symmetry": "Bu (⊥ b)", "relative_intensity": 100, "raman_active": false, "kinetic_energy": "S 94%"}, {"frequency_cm-1": 387, "symmetry": "Bg", "relative_intensity": null, "raman_active": true, "kinetic_energy": "S 100%", "motion": "stretches S–S"}, {"frequency_cm-1": 394, "symmetry": "Au (∥ b)", "relative_intensity": 2, "raman_active": false, "kinetic_energy": "S 100%", "motion": "stretches S–S"}, {"frequency_cm-1": 429, "symmetry": "Ag", "relative_intensity": null, "raman_active": true, "kinetic_energy": "S 100%", "motion": "stretches S–S"}, {"frequency_cm-1": 442, "symmetry": "Bu (⊥ b)", "relative_intensity": 36, "raman_active": false, "kinetic_energy": "S 100%", "motion": "stretches S–S"}]}, "structure": {"cell": {"a": 4.621, "b": 6.937, "c": 7.746, "beta": 96.67}, "sites": [["Cu", "2e", 0.4333, 0.25, 0.3497], ["Au", "2a", 0, 0, 0], ["Se", "2e", 0.6463, 0.25, 0.0762], ["S", "2e", 0.5919, 0.25, 0.6392], ["S", "4f", 0.1271, 0.5137, 0.3071]], "relaxed_in": "r²SCAN", "starting_structure": "a calculated one from the Open Quantum Materials Database"}, "ground_state": {"method": "r²SCAN", "program": "dft", "energy_above_hull_meV_per_atom": 47, "magnetic_order": "none"}, "notes_on_the_results": {"notes": ["The Born charges, as means over directions and each element's atoms, are 0.47 for Cu, 0.50 for Au, −0.71 for Se and −0.09 for S. A line's dipole needn't follow from the mean Born charges, since their principal values run from 0.25 to 0.77 for Cu, from 0.02 to 1.23 for Au, from −1.53 to 0.20 for Se and from −0.88 to 0.83 for S."]}, "run_times": {"this_property": ["r²SCAN DFPT Γ-point phonons, permittivity and Born charges with their ground state (12 atoms, 90 k-points, further k-points of its own for the field's response): 3.1 min on 16 vCPUs (Intel Xeon)."]}}